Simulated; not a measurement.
{"reaction": "[Cu(H₂O)₄]⁺ + S₂O₃²⁻ ⇌ [Cu(S₂O₃)(H₂O)₃]⁻ + H₂O", "what": "Binding of S₂O₃²⁻, to give Cu(I) with 1 × thiosulfate, at a net charge of −1", "ligand": {"name": "thiosulfate", "as_a_neutral_molecule": "H₂S₂O₃", "SMILES_without_its_movable_protons,_and_with_its_donors_numbered": "[S-:1]S([O-:2])(=[O:3])=[O:4]"}, "about": "An equilibrium in water at 25 °C and infinite dilution, of the sort that decides what wet etches, cleans and polishes dissolve and keep in solution. A complex here has one central atom, and is given in its lowest form found, with whatever number of bound waters that has. Ions and ligands are crossed to fill series, so many of these species would really precipitate, polymerise or react further, or form too slowly to be seen, and none of that is considered.", "series": ["Binding of S₂O₃²⁻, to give M(I) with 1 × thiosulfate, at a net charge of −1", "Binding of L, with a charge of −2, to give Cu(I) with 1 × L, at a net charge of −1", "Binding of S₂O₃²⁻, to give Cu(I) with n × thiosulfate, at a net charge of +1 − 2n"], "method": {"solvent": "There are two models of the water, both inside a continuum. The fuller one gives each solute 12 explicit outer waters, beyond any that are bound to its centre. The other has no outer waters. The continuum has no hydrogen bonds, and hydrates small or highly charged ions too weakly, so without outer waters a reaction that neutralises charge is often too favourable by many powers of ten.", "structures": "The learned potential OrbMol-v2, with a cheap continuum and corrections from DFT, searched the number of bound waters, the donors, the protons' places, the shape and the conformation. The lowest forms were then relaxed in B3LYP-D4 by PySCF, in C-PCM water with SMD's radii, with def2-SVP on H to F, def2-TZVP on heavier atoms (less the main groups' f functions), and diffuse functions on N, chalcogens and halogens. They were ranked by their free energy in ωB97M-V, the main method, less 8 kJ/mol for each bound water, which is our estimate of its gain from outer waters. The lowest was given outer waters, as were any close second and any likely form with one or two more bound waters, which may last only among outer ones. The lowest of those was then taken, by that method and the potential's vibrations, or by DFT's own where those were in doubt. It's used in every method. The model with no outer waters uses the form from which that cluster was begun, which needn't be its own lowest. Except under its clusters, a species is described below as it is with no outer waters.", "outer_waters": "The learned potential searched about 250 arrangements of the outer waters on that form, and B3LYP-D4 relaxed the whole of the likeliest cluster in which the solute keeps its protons and ligands. Its vibrations are from one-sided differences of DFT's forces, less the potential's estimate of their anharmonic error. A solute X has the chemical potential of X(H₂O)₁₂, less that of (H₂O)₁₂ at a twelfth of the liquid's concentration. One minimum so stands for the liquid's many arrangements. Bound waters may come off as it relaxes, which leaves more than 12 outer ones, and those further ones are subtracted at water's own chemical potential. The solute's conformation isn't searched again among the waters, so it may keep an inner hydrogen bond that they would really open. A free ligand, or an ion with only water's ligands, usually has the mean of two or three independent searches. Any CCSD(T) value with outer waters is ωB97M-V's, plus what CCSD(T) changes in the reaction without them, in which each proton is for this counted as H₃O⁺ less H₂O. There is none if a species has another form among the waters.", "free_energies": "All methods share the terms for nuclear motion: a rigid rotor with B3LYP-D4's unscaled harmonic vibrations, from differences of its forces, with Grimme's free-rotor entropy for modes under about 100 cm⁻¹. Small imaginary wavenumbers, which waters' nearly free turns often give, count as real. The terms include the spin's multiplicity and the symmetry number, which for a complex and its clusters is that of its donors on the nearest ideal polyhedron, halved if it's chiral and its ligand isn't. A linear complex has the whole molecule's, if that is larger. Other forms, conformers and orbital degeneracy aren't counted. Solutes are at 1 mol/L, and water is the pure liquid.", "energies": "Final energies are single points by PySCF, in the def2-TZVPD basis with density fitting, in SMD's continuum of water at 25 °C, with SMD18's radii for Br and I and at least 2 Å for each metal. Elements past Kr have def2's scalar-relativistic core potentials, and there is no other relativity, no spin–orbit coupling and no counterpoise correction. The second continuum is C-PCM, with 1.2 times the van der Waals radii (1.32 Å for H, and at least 2.4 Å for metals) and no surface tensions. The values in a vacuum are on the same structures. There most ions with two or more negative charges don't bind their last electrons, which only the basis holds in. CCSD(T) is a composite estimate of its basis limit in a vacuum, with ωB97M-V's solvation energy added: Hartree–Fock in quadruple zeta, MP2's correlation extrapolated from triple and quadruple zeta (both by PySCF), and Psi4's DLPNO-CCSD(T) less its local MP2 in triple zeta, with its normal cut-offs, but for a tight one on pairs and looser ones on triples. The bases are jun-cc-pV(n+d)Z for H, B to F and Al to Cl, cc-pwCVnZ for the d block, and aug-cc-pwCVnZ less its highest diffuse shell for the heavier p block, with core potentials from Cu on. The d block's outer cores and the heavier p block's d shells are correlated, and other cores are frozen. On 14 small reactions of ours, the local approximation was 0.014 eV (0.6% of their mean size) from canonical CCSD(T) on average, and at most 0.04 eV (3%), and bound every complex a little too weakly.", "water": "With outer waters, a water molecule's chemical potential is the step from (H₂O)₁₂ to (H₂O)₁₃, by the means of about 16 searches of each. Without them, it's that of one molecule in the continuum, at 55.34 mol/L.", "properties": "Charges, spins and Wiberg's bond orders are of ωB97M-V's orbitals in SMD, in intrinsic atomic orbitals that are built on the free atoms' Hartree–Fock orbitals. The frontier levels are that calculation's too, where the lowest empty one is often a diffuse state, and the dipole is about the centre of mass.", "tests": "Of 464 species that were searched again with twice the starts, 13 came out over 14 kJ/mol lower with outer waters, which is 2.5 powers of ten in a constant, and 13 as much higher. The largest fall was 25 kJ/mol. Of 925 searches of outer waters on ions that had several, 1 ended over 25 kJ/mol above their middle one, or the lower of two. Such a stray is left out, but wouldn't be noticed in a complex with a ligand, which nearly always has only one. In 189 reactions with no outer waters, ωB97M-V/def2-QZVPPD was 2.9 kJ/mol from the main method on average (4.2% of their free energies' mean size). In 189 reactions with no outer waters, ωB97M-V by Psi4 was 0.9 kJ/mol from the main method on average (1.3% of their free energies' mean size).", "runs": "The runs below include those on rival forms, whose warnings needn't apply to the forms that are used."}, "results": [{"model": "with 12 outer waters", "equation": "[Cu(H₂O)₄]⁺ + S₂O₃²⁻ ⇌ [Cu(S₂O₃)(H₂O)₃]⁻ + H₂O", "known_error": "Against 553 binding constants that were measured, or follow from measured constants, ωB97M-V's values with 12 outer waters were 2.5 powers of ten off on average (50% of their mean size), with a mean error of +1.8. The other methods' average misses were: PBE0-D3(BJ) 3.3, r²SCAN-D4 2.9, CCSD(T) 2.5 (on 131). Between like-charged cases that differ only in the ion or the ligand, the 2741 changes were off by 67% of their measured mean size, and 92% of the 1754 of a power of ten or more had the right sign. Within one oxidation state, the 2708 changes were off by 67% of their measured mean size, and 92% of the 1736 of a power of ten or more had the right sign. The check of ωB97M-V, whose marks were 2 powers of ten, 50% and 85%, was missed. For the 270 with a ligand that we class, like this one, as binding by one donor, the mean error was +0.3, with a standard deviation of 1.9. For the 7 with this case's charges, the mean error was +0.3, with a standard deviation of 2.8. For the 5 with this ion, the mean error was −1.1, with a standard deviation of 1.3. For the 2 with this ligand, the mean error was +0.8.", "scatter": "Independent searches of one solute's outer waters scatter by about 6 kJ/mol, which here is a standard deviation of about 1.4 in the value.", "log₁₀ K of binding": {"ωB97M-V": 10.4, "PBE0-D3(BJ)": 12.8, "r²SCAN-D4": 13.7, "CCSD(T)": 12.0}, "agreement": "The 4 methods agree in sign, and span 3.3, or 32% of ωB97M-V's value. They share the structures and the model of the water, whose errors aren't in that spread."}, {"model": "with no outer waters", "equation": "[Cu(H₂O)₄]⁺ + S₂O₃²⁻ ⇌ [Cu(S₂O₃)(H₂O)₃]⁻ + H₂O", "known_error": "Against 553 binding constants that were measured, or follow from measured constants, ωB97M-V's values with no outer waters were 9.3 powers of ten off on average (185% of their mean size), with a mean error of +9.3. The other methods' average misses were: PBE0-D3(BJ) 10.0, r²SCAN-D4 10.1, LC-ωPBE-D3(BJ) 10.4, CCSD(T) 9.1 (on 188). Between like-charged cases that differ only in the ion or the ligand, the 2741 changes were off by 121% of their measured mean size, and 93% of the 1754 of a power of ten or more had the right sign. Within one oxidation state, the 2708 changes were off by 120% of their measured mean size, and 93% of the 1736 of a power of ten or more had the right sign. The check of ωB97M-V, whose marks were 2 powers of ten, 50% and 85%, was missed. For the 270 with a ligand that we class, like this one, as binding by one donor, the mean error was +6.9, with a standard deviation of 5.1. For the 7 with this case's charges, the mean error was +9.1, with a standard deviation of 3.3. For the 5 with this ion, the mean error was +1.9, with a standard deviation of 2.8. For the 2 with this ligand, the mean error was +6.5.", "log₁₀ K of binding": {"ωB97M-V": 14.1, "PBE0-D3(BJ)": 16.4, "r²SCAN-D4": 18.8, "LC-ωPBE-D3(BJ)": 16.0, "CCSD(T)": 15.7}, "agreement": "The 5 methods agree in sign, and span 4.7, or 33% of ωB97M-V's value. They share the structures and the model of the water, whose errors aren't in that spread.", "in_another_continuum": {"ωB97M-V in C-PCM": 14.7}}], "free_energy's_parts_kJ_per_mol": {"ωB97M-V energy in a vacuum": -903.4, "ωB97M-V SMD solvation": 793.7, "B3LYP-D4 nuclear motion, with spin and symmetry": 29.0, "total with no outer waters": -80.7, "ωB97M-V change to the model with outer waters": 21.1, "total with 12 outer waters": -59.6}, "species": [{"species": "[Cu(H₂O)₄]⁺", "spin": "singlet", "coordination_number": 4, "shape": "tetrahedral", "bonds_to_the_centre": [{"donor": "H₂O", "B3LYP-D4_lengths_Å": [2.13, 2.135, 2.158, 2.171], "ωB97M-V_bond_orders": [0.12, 0.11, 0.1, 0.1]}], "ωB97M-V_charges_e": {"Cu": 0.76, "H₂O, on average": 0.06}, "most_positive_proton": {"on": "O", "ωB97M-V_charge_e": 0.43, "B3LYP-D4_bond_length_Å": 0.97}, "ωB97M-V_levels_eV": {"highest filled": -8.526, "lowest empty": 0.333}, "ωB97M-V_dipole_D": 4.19, "ωB97M-V_SMD_solvation_energy_kJ_per_mol": -285.2, "CCSD_T1_diagnostic": 0.0129, "B3LYP-D4_zero_point_energy_kJ_per_mol": 247.7, "B3LYP-D4_symmetric_stretch_of_the_bonds_to_the_centre_cm⁻¹": 277, "symmetry_number": 12, "searched": {"relaxations by the learned potential": 264, "constitutions ranked by DFT": 9, "forms that DFT began to relax": 6}, "other_forms": [{"form": "[Cu(H₂O)₃]⁺", "spin": "singlet", "shape": "T-shaped", "donors": {"H₂O": 3}, "free_energy_above_it_with_no_outer_waters_kJ_per_mol": {"ωB97M-V": -3.2, "PBE0-D3(BJ)": -3.8, "r²SCAN-D4": -4.4, "LC-ωPBE-D3(BJ)": -6.5}}, {"form": "[Cu(H₂O)₂]⁺", "spin": "singlet", "shape": "linear", "donors": {"H₂O": 2}, "free_energy_above_it_with_no_outer_waters_kJ_per_mol": {"ωB97M-V": -0.9, "PBE0-D3(BJ)": -2.3, "r²SCAN-D4": 0.8, "LC-ωPBE-D3(BJ)": -6.2}}], "forms_compared_with_outer_waters": {"about": "Each is from its own search, and as DFT left it. Their free energies are by ωB97M-V and the learned potential's vibrations, and are unsure by about 10 kJ/mol. ", "forms": [{"form": "[Cu(H₂O)₄]⁺", "spin": "singlet", "shape": "tetrahedral", "donors": {"H₂O": 4}, "free_energy_kJ_per_mol": 0}, {"form": "[Cu(H₂O)₃]⁺", "spin": "singlet", "shape": "trigonal planar", "donors": {"H₂O": 3}, "free_energy_kJ_per_mol": 6}]}, "its_clusters_with_outer_waters": [{"hydrogen_bonds_given_to_the_outer_waters": 8, "hydrogen_bonds_taken_from_them": 4, "ωB97M-V_charge_on_them_e": 0.31, "B3LYP-D4_bonds_to_the_centre_Å": {"H₂O": [2.062, 2.175, 2.176, 2.201]}, "ωB97M-V_chemical_potential_less_that_with_no_outer_waters_kJ_per_mol": -1.8}, {"hydrogen_bonds_given_to_the_outer_waters": 8, "hydrogen_bonds_taken_from_them": 4, "ωB97M-V_charge_on_them_e": 0.32, "B3LYP-D4_bonds_to_the_centre_Å": {"H₂O": [2.064, 2.183, 2.183, 2.208]}, "ωB97M-V_chemical_potential_less_that_with_no_outer_waters_kJ_per_mol": -3.8}]}, {"species": "S₂O₃²⁻", "spin": "singlet", "ωB97M-V_most_negative_donor's_charge_e": -1.11, "ωB97M-V_levels_eV": {"highest filled": -7.742, "lowest empty": 0.965}, "ωB97M-V_dipole_D": 1.03, "ωB97M-V_SMD_solvation_energy_kJ_per_mol": -891.0, "CCSD_T1_diagnostic": 0.0173, "B3LYP-D4_zero_point_energy_kJ_per_mol": 34.1, "symmetry_number": 3, "searched": {"relaxations by the learned potential": 176, "constitutions ranked by DFT": 1, "forms that DFT began to relax": 2}, "its_clusters_with_outer_waters": [{"hydrogen_bonds_given_to_the_outer_waters": 0, "hydrogen_bonds_taken_from_them": 8, "ωB97M-V_charge_on_them_e": -0.5, "ωB97M-V_chemical_potential_less_that_with_no_outer_waters_kJ_per_mol": -19.9}, {"hydrogen_bonds_given_to_the_outer_waters": 0, "hydrogen_bonds_taken_from_them": 8, "ωB97M-V_charge_on_them_e": -0.51, "ωB97M-V_chemical_potential_less_that_with_no_outer_waters_kJ_per_mol": -18.9}, {"hydrogen_bonds_given_to_the_outer_waters": 0, "hydrogen_bonds_taken_from_them": 8, "ωB97M-V_charge_on_them_e": -0.51, "ωB97M-V_chemical_potential_less_that_with_no_outer_waters_kJ_per_mol": -23.4}]}, {"species": "[Cu(S₂O₃)(H₂O)₃]⁻", "spin": "singlet", "coordination_number": 4, "shape": "irregular, and nearest to seesaw", "opposite_each_other": ["H₂O and S of S₂O₃"], "bonds_to_the_centre": [{"donor": "S of S₂O₃", "B3LYP-D4_lengths_Å": [2.216], "ωB97M-V_bond_orders": [0.36]}, {"donor": "H₂O", "B3LYP-D4_lengths_Å": [2.055, 2.386, 2.391], "ωB97M-V_bond_orders": [0.13, 0.05, 0.05]}], "ωB97M-V_charges_e": {"Cu": 0.65, "S₂O₃": -1.65, "H₂O, on average": -0.0}, "most_positive_proton": {"on": "O", "ωB97M-V_charge_e": 0.434, "B3LYP-D4_bond_length_Å": 0.971}, "ωB97M-V_levels_eV": {"highest filled": -8.132, "lowest empty": 0.565}, "ωB97M-V_dipole_D": 18.21, "ωB97M-V_SMD_solvation_energy_kJ_per_mol": -351.7, "CCSD_T1_diagnostic": 0.0171, "B3LYP-D4_zero_point_energy_kJ_per_mol": 229.4, "symmetry_number": 1, "searched": {"relaxations by the learned potential": 220, "constitutions ranked by DFT": 23, "forms that DFT began to relax": 9}, "other_forms": [{"form": "[Cu(S₂O₃)(H₂O)₂]⁻", "spin": "singlet", "shape": "T-shaped", "donors": {"S of S₂O₃": 1, "H₂O": 2}, "free_energy_above_it_with_no_outer_waters_kJ_per_mol": {"ωB97M-V": -4.5, "PBE0-D3(BJ)": -4.9, "r²SCAN-D4": -1.8, "LC-ωPBE-D3(BJ)": -7.2}}, {"form": "[Cu(S₂O₃)(H₂O)]⁻", "spin": "singlet", "shape": "linear", "donors": {"S of S₂O₃": 1, "H₂O": 1}, "free_energy_above_it_with_no_outer_waters_kJ_per_mol": {"ωB97M-V": -4.1, "PBE0-D3(BJ)": -4.8, "r²SCAN-D4": 4.5, "LC-ωPBE-D3(BJ)": -8.3}}], "B3LYP-D4_harmonic_wavenumbers_cm⁻¹": "24i 50 68 77 81 88 113 136 155 178 200 234 311 314 316 331 372 394 401 407 425 516 518 528 618 756 778 969 1062 1121 1582 1596 1603 3401 3411 3754 3816 3817 3827", "B3LYP-D4_atoms_Å": "Cu 0.000 0.000 0.000; S -1.916 -0.369 -1.052; S -1.916 1.324 -2.258; O -0.700 1.293 -3.111; O -3.140 1.281 -3.071; O -1.891 2.524 -1.382; O 1.462 -0.549 1.337; O 1.551 0.691 -1.677; O 0.013 2.321 0.575; H 1.911 0.218 1.729; H 1.154 -1.075 2.092; H 0.812 0.921 -2.290; H 1.948 -0.108 -2.056; H -0.420 2.415 1.437; H -0.698 2.506 -0.086", "forms_compared_with_outer_waters": {"about": "Each is from its own search, and as DFT left it. Their free energies are by ωB97M-V and the learned potential's vibrations, and are unsure by about 10 kJ/mol. ", "forms": [{"form": "[Cu(S₂O₃)(H₂O)₃]⁻", "spin": "singlet", "shape": "tetrahedral", "donors": {"S of S₂O₃": 1, "H₂O": 3}, "free_energy_kJ_per_mol": 0}, {"form": "[Cu(S₂O₃)(H₂O)₂]⁻", "spin": "singlet", "shape": "T-shaped", "donors": {"S of S₂O₃": 1, "H₂O": 2}, "free_energy_kJ_per_mol": 4}]}, "its_clusters_with_outer_waters": [{"hydrogen_bonds_given_to_the_outer_waters": 4, "hydrogen_bonds_taken_from_them": 7, "ωB97M-V_charge_on_them_e": -0.12, "B3LYP-D4_bonds_to_the_centre_Å": {"S of S₂O₃": [2.216], "H₂O": [2.046, 2.354, 2.403]}, "ωB97M-V_chemical_potential_less_that_with_no_outer_waters_kJ_per_mol": -11.5}], "the_first_cluster's_B3LYP-D4_atoms_Å": "Cu 0.000 0.000 0.000; S -1.970 -0.898 -0.474; S -2.632 0.549 -1.796; O -1.710 0.556 -2.959; O -3.999 0.183 -2.202; O -2.606 1.877 -1.133; O 1.784 -0.125 0.993; O 0.954 0.795 -1.999; O -0.487 2.276 0.598; H 2.341 0.605 0.621; H 1.625 0.084 1.953; H 0.102 0.892 -2.469; H 1.340 -0.052 -2.344; H -0.833 2.144 1.513; H -1.272 2.286 0.009; O 1.160 0.514 3.526; H 1.079 -0.251 4.114; H 0.249 0.893 3.462; O -3.234 -0.046 2.424; H -4.115 0.365 2.224; H -2.889 -0.303 1.540; O 1.578 4.035 0.569; H 1.759 4.270 1.491; H 0.762 3.472 0.600; O -5.975 -0.687 -0.467; H -5.743 -1.590 -0.203; H -5.250 -0.408 -1.071; O 2.959 1.887 -0.442; H 2.589 2.714 -0.044; H 2.297 1.641 -1.127; O -0.722 -1.932 -3.827; H -0.707 -1.893 -4.795; H -1.107 -1.072 -3.546; O 5.505 2.129 -1.465; H 4.594 2.034 -1.096; H 5.965 1.321 -1.194; O -5.634 1.047 1.685; H -5.819 0.422 0.945; H -5.301 1.858 1.234; O 2.297 -2.578 -0.226; H 2.203 -1.748 0.294; H 3.218 -2.852 -0.101; O -4.563 3.190 0.291; H -4.071 3.809 0.852; H -3.873 2.715 -0.226; O 1.864 -1.626 -2.817; H 0.973 -1.884 -3.147; H 1.974 -2.053 -1.936; O -1.304 1.661 3.136; H -2.074 1.053 2.944; H -1.633 2.331 3.754"}], "run_times": ["a search by a learned potential (OrbMol-v2, with a cheap continuum), with single points by B3LYP-D4 in C-PCM water in PySCF, 3 runs (3 to 16 atoms): 18 to 95 s each on 8 vCPUs (AMD EPYC, Intel Xeon).", "relaxation of the likeliest forms by B3LYP-D4 in C-PCM water, in PySCF, 3 runs (3 to 13 atoms): 17 to 305 s each on 4 vCPUs (AMD EPYC, Intel Xeon).", "a search by a learned potential (OrbMol-v2, with a cheap continuum), with single points and forces by B3LYP-D4 in C-PCM water in PySCF (13 atoms): 83 s on 8 vCPUs (AMD EPYC).", "vibrations by B3LYP-D4 in C-PCM water, in PySCF, 6 runs (3 to 13 atoms): 5 to 230 s each on 4 vCPUs (AMD EPYC, Intel Xeon).", "def2-TZVPD single points in PySCF, in four functionals in SMD water, and in ωB97M-V also in C-PCM and a vacuum, 9 runs (3 to 15 atoms): 11 to 433 s each on 4 vCPUs (AMD EPYC).", "a search of outer waters by a learned potential (OrbMol-v2, with a cheap continuum), 9 runs (41 to 51 atoms): 370 to 893 s each on 32 vCPUs (AMD EPYC, Intel Xeon).", "relaxation with outer waters by B3LYP-D4 in C-PCM water, in PySCF, 9 runs (41 to 51 atoms): 387 to 1,024 s each on 16 vCPUs (AMD EPYC, Intel Xeon).", "def2-TZVPD single points in PySCF, in three functionals in SMD water, 8 runs (41 to 49 atoms): 516 to 1,130 s each on 16 vCPUs (AMD EPYC).", "vibrations with outer waters by B3LYP-D4 in C-PCM water, in PySCF, 9 runs (41 to 51 atoms): 1,102 to 2,009 s each on 32 vCPUs (AMD EPYC, Intel Xeon).", "a search by a learned potential (OrbMol-v2, with a cheap continuum), with single points and forces by B3LYP-D4 in C-PCM water in PySCF (15 atoms): 294 s on 16 vCPUs (AMD EPYC).", "relaxation of the likeliest forms by B3LYP-D4 in C-PCM water, in PySCF, 2 runs (12 to 15 atoms): 118 to 493 s each on 8 vCPUs (AMD EPYC, Intel Xeon).", "vibrations by B3LYP-D4 in C-PCM water, in PySCF, 2 runs (12 to 15 atoms): 152 to 393 s each on 16 vCPUs (AMD EPYC, Intel Xeon).", "def2-TZVPD single points in PySCF, in three functionals in SMD water (51 atoms): 1,105 s on 32 vCPUs (Intel Xeon)."]}